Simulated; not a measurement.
{"title": "Diffusion of Ag through β-W, by vacancies", "series": ["Ag in elemental metals, on the host's site", "Guests in β-W, on the host's site"], "method": "Plane-wave PAW DFT in our DFT code, in a neutral periodic cell of the ideal crystal, of fixed size, at 0 K, with no zero-point energy or spin–orbit coupling. The learned potential PET-OMat-S 1.0 proposed starting structures, and gives none of the values. r²SCAN relaxed them with quicker settings: a 2×2×2 k-mesh, a smearing of 0.2 eV, coarser grids, larger cores for a host's late metals, and plane waves that fade out around 390 eV. r²SCAN's energies are single points at those structures, on a 5×5×5 mesh (interpolated from a coarser one) with that cutoff at 450 eV and a search for lower electronic and magnetic states, and are extrapolated from a smearing of 0.1 eV to none. PBEsol, RPBE and optB86b-vdW gave single points on the coarse mesh, with spin only where r²SCAN has moments and with those structures stretched to each one's own lattice, and take r²SCAN's correction for the mesh.", "search": "The potential found 16 forms and tried 52 paths between them. r²SCAN then made 21 relaxations, screened the saddles that could matter by single points, and made 6 climbing-image elastic bands, from bent starts. No saddle's vibrations were calculated. The search allows one vacancy, within 5.1 Å of the guest, and at most one host atom on a wrong site, so it leaves out clusters of vacancies. This is diffusion through the perfect lattice, while in a real film grain boundaries are often much faster.", "definitions": "The migration barrier is the highest saddle of the lowest path found on which the guest can travel without end, over the defect's lowest form. The pair has to travel as a whole, so the vacancy must also get round the guest, or leave it and come back. A binding energy is positive where the two attract. The activation energies are the highest saddle over the lone guest on its site, with and without the cost of making the vacancy, and hold at low temperature while few guests are paired. But where a vacancy costs less than the binding energy, most guests on these sites are paired in equilibrium, so the one with equilibrium vacancies counts from the pair, and equals the migration barrier. Clusters aren't allowed for. A guest that prefers another sort of site has to pay that difference too. A removed host atom joins the host. A relaxation volume is by how much the defect would swell a free crystal, and directions are on the conventional cell's three axes.", "known_errors": "Against measurements, the main method's activation energies were 7% off on average (0.23 eV, and at worst 32% too low, for Pt in Pt) for self-diffusion in 9 metals, and 6% off on average (0.22 eV, and at worst 17% too high, for Al in Zr) for 14 solutes in Ni, W, Ti and Zr. Differences between guests in one host were off by 0.28 eV, which is 74% of their mean size, and 10 of the 11 over 0.3 eV had the right sign. That misses our mark for the differences. The barrier wasn't checked apart from the other terms. In tests, a final mesh 1.6 times as dense moved 9 barriers by 0.01 eV on average (0.4% of their size, and 0.03 eV at most), and 21 vacancies' formation energies by 0.03 eV on average (1.4% of their size, and 0.13 eV at most). Cells of twice the size moved 14 barriers by 0.09 eV on average (3.0% of their size, and 0.39 eV at most), and 12 vacancies' formation energies by 0.07 eV on average (2.3% of their size, and 0.29 eV at most). VASP in our DFT code's place moved 7 barriers by 0.01 eV on average (0.3% of their size, and 0.02 eV at most), and 4 vacancies' formation energies by 0.01 eV on average (0.3% of their size, and 0.02 eV at most). The search can miss a lower path or form. Of 53 routes that a test searched again, twice as hard and with other potentials, 4 ended with a saddle or a resting form over 0.1 eV lower, and 2 with one that much higher, by up to 23% of the barrier. Binding energies are less sure in proportion. The denser mesh moved 7 of them by 0.03 eV on average (9% of their size, and 0.06 eV at most), and the larger cells moved 10 by 0.04 eV (10%, and 0.14 eV at most).", "host": {"name": "β-W", "structure": "A15 (the β phase)", "space_group": "Pm-3n (223)", "r²SCAN lattice constants, Å": [5.054, 5.054, 5.054], "r²SCAN bulk modulus, GPa": 314, "supercell": "128 sites, at least 14.29 Å from their images"}, "values": {"migration barrier, eV": {"r²SCAN": 3.2, "PBEsol": 3.1, "RPBE": 2.96, "optB86b-vdW": 2.98}, "vacancy's formation energy, eV": {"r²SCAN": 3.76, "PBEsol": 3.75, "RPBE": 3.47, "optB86b-vdW": 3.61}, "activation energy with equilibrium vacancies, eV": {"r²SCAN": 6.52, "PBEsol": 6.48, "RPBE": 6.01, "optB86b-vdW": 6.22}, "binding energy of the lowest pair, eV": {"r²SCAN": 0.44, "PBEsol": 0.37, "RPBE": 0.42, "optB86b-vdW": 0.37}, "activation energy at a fixed concentration of vacancies, eV": {"r²SCAN": 2.76, "PBEsol": 2.73, "RPBE": 2.54, "optB86b-vdW": 2.61}, "the path's highest hop that moves the guest": {"in which": "the guest moves 2.45 Å", "its top over the lowest pair, eV": {"r²SCAN": 1.89, "PBEsol": 1.87, "RPBE": 1.7, "optB86b-vdW": 1.76}}, "directions": "That barrier is for travel in all three dimensions.", "agreement": "r²SCAN, PBEsol, RPBE and optB86b-vdW put the migration barrier from 2.96 to 3.20 eV, a spread of 8% of r²SCAN's value."}, "rates": {"about": "Each is log₁₀ of a rate in s⁻¹, as ν exp(−E/kT) with that functional's energy. ν is 3.2 THz, the frequency in a sine-shaped well of the limiting hop's r²SCAN height, length and mass. That leaves out the entropy and the number of equivalent hops, which can add two or more decades, and an error of 0.1 eV is 0.75 decades at 400 °C.", "one pair's passages over the highest saddle": {"100 °C": {"r²SCAN": -30.7, "PBEsol": -29.4, "RPBE": -27.5, "optB86b-vdW": -27.7}, "400 °C": {"r²SCAN": -11.4, "PBEsol": -10.7, "RPBE": -9.7, "optB86b-vdW": -9.8}, "800 °C": {"r²SCAN": -2.5, "PBEsol": -2.1, "RPBE": -1.4, "optB86b-vdW": -1.5}}, "one guest atom's, with equilibrium vacancies": {"100 °C": {"r²SCAN": -75.6, "PBEsol": -75.0, "RPBE": -68.7, "optB86b-vdW": -71.5}, "400 °C": {"r²SCAN": -36.3, "PBEsol": -36.0, "RPBE": -32.5, "optB86b-vdW": -34.1}, "800 °C": {"r²SCAN": -18.1, "PBEsol": -17.9, "RPBE": -15.7, "optB86b-vdW": -16.7}}}, "the lowest form, in r²SCAN": {"form": "The guest is on a site of W, 0.06 Å from its centre. Empty site: W (2.8 Å from the guest).", "guest's nearest atoms' distances, Å": {"W": [2.79, 2.82, 2.82, 2.85, 2.85, 2.85, 2.85, 2.85, 2.86, 2.87, 2.9]}, "guest's Bader charge, e": -0.77, "guest's Bader volume, Å³": 17.6, "guest's moment, μB": 0.0, "relaxation volume, Å³": -6.6, "atoms around the guest (x y z from it, Å)": "W -1.17 0.00 2.53; W 2.51 1.28 -0.04; W 2.51 -1.28 -0.04; W -0.04 2.57 1.21; W -0.04 -2.57 1.22; W -0.03 -2.52 -1.32; W -0.03 2.52 -1.32; W -2.55 1.27 -0.05; W -2.55 -1.27 -0.05; W 1.24 0.00 -2.59; W -1.30 0.00 -2.59"}, "the highest saddle, in r²SCAN": {"on a hop in which": "an atom of W moves 2.83 Å", "that atom's nearest atoms' distances, Å": {"W": [2.53, 2.54, 2.79, 2.81, 2.86, 3.13, 3.15], "Ag": [2.59]}, "guest's nearest atoms' distances, Å": {"W": [2.59, 2.62, 2.73, 2.83, 2.84, 3.01, 3.01, 3.04, 3.05, 3.19, 3.19, 3.2, 3.2]}, "guest's Bader charge, e": -0.53, "guest's Bader volume, Å³": 16.8, "guest's moment, μB": 0.0, "relaxation volume, Å³": -4.2, "atoms around the guest (x y z from it, Å)": "W -2.19 0.01 1.37; W 2.62 0.01 0.13; W -1.26 0.00 -2.42; W 1.31 -2.51 0.13; W 1.31 2.51 0.13; W 1.31 -1.27 -2.39; W 1.31 1.28 -2.39; W -1.21 -2.54 -1.16; W -1.21 2.54 -1.16; W 1.26 -1.27 2.65; W -1.21 -2.61 1.38; W 1.26 1.28 2.65; W -1.21 2.62 1.38"}, "path": {"about": "Energies here are r²SCAN's with the quicker settings, over form A, which is the lowest with the final ones. These hops can be repeated without end, and each round advances the guest by 2.92 Å along [1 1 1] on average.", "forms": {"A": {"energy, eV": 0.0, "form": "The guest is on a site of W, 0.06 Å from its centre. Empty site: W (2.8 Å from the guest)."}, "B": {"energy, eV": 0.74, "form": "The guest is on a site of W, 0.02 Å from its centre. Empty site: W (4.4 Å from the guest)."}, "C": {"energy, eV": 1.14, "form": "The guest is on a site of W, 0.32 Å from its centre. Empty site: W (2.5 Å from the guest)."}, "D": {"energy, eV": 0.15, "form": "The guest is on a site of W, 0.26 Å from its centre. Empty site: W (2.3 Å from the guest)."}}, "hops": [{"from": "A", "to": "B", "in which": "an atom of W moves 2.67 Å", "top, eV": 3.1}, {"from": "B", "to": "A", "in which": "an atom of W moves 2.67 Å", "top, eV": 3.1}, {"from": "A", "to": "C", "in which": "the guest moves 2.45 Å", "top, eV": 1.91}, {"from": "C", "to": "D", "in which": "an atom of W moves 2.83 Å", "top, eV": 3.19}, {"from": "D", "to": "C", "in which": "an atom of W moves 2.83 Å", "top, eV": 3.19}, {"from": "C", "to": "A", "in which": "the guest moves 2.45 Å", "top, eV": 1.91}]}, "run_times": ["r²SCAN relaxation of the perfect supercell, in our DFT code (128 atoms): 149 s on 16 vCPUs (AMD EPYC).", "r²SCAN single points at the full cutoff, on the fine mesh with a search for lower electronic states, and on the coarse mesh, in our DFT code, 7 runs (127 to 128 atoms): 1,072 to 3,048 s each on 16 vCPUs (AMD EPYC, Intel Xeon, Intel Xeon Platinum 8488C).", "single points in PBEsol, RPBE, optB86b-vdW, in our DFT code, 4 runs (127 to 128 atoms): 197 to 1,724 s each on 8 vCPUs (AMD EPYC, AMD EPYC 9755, Intel Xeon).", "relaxations of a reference crystal or molecule in each functional, in our DFT code, 6 runs (1 to 8 atoms): 5 to 18 s each on 8 vCPUs (AMD EPYC, Intel Xeon).", "a search for forms and paths with the learned potential PET-OMat-S 1.0, which only proposes structures (127 atoms): 313 s on 8 vCPUs (Intel Xeon).", "a stretch of the search for the lowest path, which is many r²SCAN relaxations and elastic bands, in our DFT code, 3 runs (127 atoms): 723 to 3,106 s each on 16 vCPUs (AMD EPYC).", "a search for single sites' forms with the learned potential PET-OMat-S 1.0, which only proposes structures, 2 runs (127 to 128 atoms): 88 to 519 s each on 4 vCPUs (AMD EPYC).", "r²SCAN relaxations of one site, in our DFT code, 2 runs (127 to 128 atoms): 580 to 676 s each on 8 vCPUs (Intel Xeon)."]}